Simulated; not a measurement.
{"formula": "CsPtO2", "space_group": "Cmcm", "property": "Bader charges", "method": {"name": "r²SCAN+rVV10, with Bader's analysis of the density", "program": "our DFT code", "known_error": "In our tests on over 100 crystals, our DFT code's and VASP's mean charges of an element differed by 0.01 e in the median, and by about 0.3 e at most, in perchlorates, where our DFT code's match a calculation with all the electrons."}, "notes": ["A Bader charge is not an oxidation state: in a salt it's usually smaller, and in an alloy it also counts how the atoms share the space.", "Our own script averages the atoms' charges, and gives any maximum of the density on a bond between two like atoms of a non-metal or metalloid to those atoms.", "The values leave out spin–orbit coupling.", "The remaining notes are on the crystal's structure and ground state.", "r²SCAN+rVV10 can choose the wrong magnetic order, or give one to a crystal that really has none."], "caution": "The crystal's structure or ground state is in some doubt; see the notes after the results.", "values": {"mean_charges_e": {"Cs": 0.87, "Pt": 1.04, "O": -0.95}, "mean_basin_volumes_Å3": {"Cs": 36.5, "Pt": 24.0, "O": 15.0}}, "structure": {"cell": {"a": 5.104, "b": 12.312, "c": 6.063}, "sites": [["Cs", "4c", 0, 0.1915, 0.25], ["Pt", "4c", 0, 0.4971, 0.25], ["O", "8f", 0, 0.3982, 0.5056]], "relaxed_in": "r²SCAN+rVV10", "starting_structure": "a calculated one from the Alexandria database"}, "ground_state": {"method": "r²SCAN+rVV10", "program": "our DFT code", "energy_above_hull_meV_per_atom": 42, "magnetic_order": "antiferromagnetic"}, "notes_on_the_results": {"notes": ["The basins leave out 5% of the cell, where the density is under 0.001 electrons per bohr³.", "The remaining notes are on the crystal's structure and ground state.", "In its magnetic order, a distortion strains the crystal by up to 0.7% and shifts atoms by up to 0.01 Å, which is averaged out in the structure that is given.", "Where a spin is spread over several atoms, as here, the gap in r²SCAN+rVV10 was typically about half of HSE06's in our tests."]}, "run_times": {"this_property": ["Our DFT code, r²SCAN+rVV10 single point with Bader charges (16 atoms, 144 k-points, spin-polarised): 99 s on 16 vCPUs (Intel Xeon)."]}}